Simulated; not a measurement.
{"formula": "NbRhSn", "space_group": "F-43m", "property": "phonon spectrum", "method": {"name": "harmonic phonons by finite displacements in r²SCAN", "program": "Our DFT code for the forces and phonopy 4.13 for the interpolation, with our own scripts for the force constants and sums", "known_error": "In our tests of r²SCAN on insulators without moments, the highest optical frequency at Γ, without any longitudinal shift, was typically 1.3% from the measured one (91 crystals) and the entropy at 298 K 1.2% (62), with nine in ten within about 6 and 4%, but one soft polar mode was 30% too low."}, "notes": ["The force constants are from frozen waves at 8 distinct wavevectors, on a superlattice that is at least 17 Å across.", "The LO–TO splitting is from Born charges and ε∞ found by perturbation theory in our DFT code with r²SCAN.", "The optical frequencies at Γ are without the shift of the longitudinal modes.", "The sums over the modes are given whether or not the crystal survives to each temperature, and leave out anharmonicity and thermal expansion.", "An instability between the calculated wavevectors could be missed, as could a weak one to a uniform strain.", "The Debye temperature is that of a Debye spectrum with the same mean frequency, and can lie far from the usual one, which rests on the sound waves.", "The dispersion's lines are in the reciprocal axes of the conventional cell, and run from Γ up to the wave that doubles the primitive cell. A point with * is interpolated, which is least sure for the lowest branches, and can make a real mode imaginary. At ζ = 0 the longitudinal modes have their shift for that direction.", "The values leave out spin–orbit coupling.", "The remaining notes are on the crystal's structure and ground state.", "In an intermetallic compound, boride, carbide or silicide of a transition metal, the gap in r²SCAN can be too wide as well as too narrow."], "caution": "The crystal's structure or ground state is in some doubt; see the notes after the results.", "values": {"has_imaginary_modes": false, "highest_frequency_cm-1": 263, "optical_frequencies_at_gamma_cm-1": [187, 187, 187, 221, 221, 221], "highest_longitudinal_frequency_at_gamma_cm-1": 263, "frequencies_at_zone_boundary_cm-1": {"X": [101, 101, 120, 178, 178, 221, 226, 226, 231], "L": [105, 105, 160, 172, 172, 199, 219, 219, 237]}, "dispersion_cm-1": {"(ζ, 0, 0)": {"ζ = 0": [0, 0, 0, 187, 187, 189, 221, 221, 263], "ζ = 1/4*": [37, 37, 72, 181, 190, 190, 219, 219, 263], "ζ = 1/2": [70, 70, 135, 160, 191, 191, 219, 219, 260], "ζ = 3/4*": [93, 93, 132, 183, 183, 189, 224, 224, 249], "ζ = 1": [101, 101, 120, 178, 178, 221, 226, 226, 231]}, "(ζ, ζ, 0)": {"ζ = 0": [0, 0, 0, 187, 187, 189, 221, 221, 263], "ζ = 1/4*": [52, 53, 99, 182, 183, 196, 218, 221, 258], "ζ = 1/2": [95, 98, 147, 167, 176, 207, 216, 221, 244], "ζ = 3/4*": [109, 110, 128, 170, 186, 200, 223, 230, 234], "ζ = 1": [101, 101, 120, 178, 178, 221, 226, 226, 231]}, "(ζ, ζ, ζ)": {"ζ = 0": [0, 0, 0, 187, 187, 189, 221, 221, 263], "ζ = 1/8*": [32, 32, 63, 187, 187, 189, 221, 221, 261], "ζ = 1/4": [64, 64, 117, 184, 184, 189, 220, 220, 255], "ζ = 3/8*": [92, 92, 151, 177, 177, 192, 219, 219, 244], "ζ = 1/2": [105, 105, 160, 172, 172, 199, 219, 219, 237]}}, "density_of_states": {"bin_width_cm-1": 20, "percent_of_modes": [0, 0, 1, 3, 7, 12, 6, 5, 14, 17, 10, 19, 6, 0]}, "mean_frequency_cm-1": 174, "mean_frequency_by_element_cm-1": {"Nb": 185, "Rh": 182, "Sn": 154}, "debye_temperature_of_the_mean_frequency_K": 333, "widest_gap_cm-1": 0, "zero_point_energy_meV_per_atom": 32.3, "vibrational_free_energy_meV_per_atom": {"50 K": 32, "100 K": 29, "200 K": 12, "298 K": -16, "600 K": -144, "1000 K": -374}, "vibrational_entropy_J_per_K_mol_atoms": {"50 K": 2.3, "100 K": 9.5, "200 K": 22.6, "298 K": 31.7, "600 K": 48.5, "1000 K": 61.2}, "isochoric_heat_capacity_J_per_K_mol_atoms": {"50 K": 5.8, "100 K": 15.2, "200 K": 21.8, "298 K": 23.4, "600 K": 24.6, "1000 K": 24.8}, "isochoric_specific_heat_at_298_K_J_per_g_K": 0.223, "mean_on_site_force_constant_N_per_m": {"Nb": 198, "Rh": 218, "Sn": 186}, "rms_displacement_along_one_axis_at_298_K_Å": {"Nb": 0.061, "Rh": 0.063, "Sn": 0.066}, "rms_displacement_along_one_axis_at_0_K_Å": {"Nb": 0.033, "Rh": 0.032, "Sn": 0.033}}, "structure": {"cell": {"a": 6.165}, "sites": [["Nb", "4a", 0, 0, 0], ["Rh", "4c", 0.25, 0.25, 0.25], ["Sn", "4b", 0.5, 0.5, 0.5]], "relaxed_in": "r²SCAN", "starting_structure": "a calculated one from the Open Quantum Materials Database"}, "ground_state": {"method": "r²SCAN", "program": "our DFT code", "energy_above_hull_meV_per_atom": 0, "magnetic_order": "none"}, "repeats": [{"of": "harmonic phonons", "report": ["VASP repeated the harmonic phonons with r²SCAN, on our DFT code's structure, at all its wavevectors. The Born charges and ε∞ are our DFT code's.", "Stability of the harmonic phonons in r²SCAN: no mode is imaginary at the wavevectors that were calculated, and the interpolation finds none between them, though it can miss a weak instability to a uniform strain.", "At Γ the optical modes are at 187 (×3) and 221 (×3) cm⁻¹. That is without the field of a longitudinal wave, with which the highest is 263 cm⁻¹. No mode elsewhere is higher.", "On the zone's boundary, where a wave doubles the cell, the lowest mode at each point is 101 cm⁻¹ at X and 105 cm⁻¹ at L. The softest has 59% of its kinetic energy on Sn, 31% on Rh and 11% on Nb, and moves the atoms mostly across the wavevector. Sn moves furthest.", "The spectrum has no gap wider than 6 cm⁻¹.", "The mean frequency is 174 cm⁻¹. By element it is 185 for Nb, 182 for Rh and 154 for Sn. At 298 K the root-mean-square displacement along one axis is 0.061 Å for Nb, 0.063 Å for Rh and 0.066 Å for Sn.", "The zero-point energy is 32.3 meV per atom, and the vibrational free energy, with it, is −16 meV per atom at 298 K, −144 at 600 K and −374 at 1000 K. At 298 K the entropy is 31.7 and the heat capacity at constant volume 23.4 J/(K·mol of atoms), which is 94% of 3R. These leave out anharmonicity and thermal expansion.", "For this check both codes moved the atoms by about 0.025 Å, and not the first run's 0.003, so our test by energy that the electrons kept their state is looser. VASP's energy at rest isn't tested, since the codes' energies can't be compared.", "VASP repeated the forces on our DFT code's structure."], "run_times": {"this_calculation": ["Our DFT code, r²SCAN single point, 7 runs: from 9 s (3 atoms, 8×8×8 k-mesh) to 20 s (6 atoms, 256 k-points) on 4 vCPUs (AMD EPYC), summing to 1.9 min.", "Our DFT code, r²SCAN single point, 16 runs (12 atoms, 128 k-points): 13 to 20 s each on 16 vCPUs (AMD EPYC), summing to 4.0 min.", "phonopy, phonon spectrum and thermal properties from given force constants (3 atoms): 2 s on 4 vCPUs (AMD EPYC)."]}}], "notes_on_the_results": {"notes": ["The zone's boundary is listed only where a wave doubles the cell. The softest mode there has 59% of its kinetic energy on Sn, 31% on Rh and 11% on Nb, and moves the atoms mostly across the wavevector. Sn moves furthest.", "The spectrum has no gap wider than 6 cm⁻¹.", "The remaining notes are on the crystal's structure and ground state.", "Learned potentials relaxed some other structures of this formula and put them higher, and DFT didn't calculate them, so one may still be lower."]}, "run_times": {"this_property": ["Our DFT code, r²SCAN single point, 8 runs: from 6 s (3 atoms, 8×8×8 k-mesh) to 22 s (6 atoms, 256 k-points) on 4 vCPUs (AMD EPYC), summing to 2.2 min.", "Our DFT code, r²SCAN single point, 16 runs (12 atoms, 128 k-points): 13 to 17 s each on 16 vCPUs (AMD EPYC), summing to 4.1 min.", "Our DFT code, r²SCAN DFPT permittivity and Born charges with their ground state (3 atoms, 7×7×7 k-mesh, further k-points of its own for the field's response): 12 s on 4 vCPUs (AMD EPYC).", "phonopy, phonon spectrum and thermal properties from given force constants (3 atoms): 2 s on 4 vCPUs (Intel Xeon).", "phonopy, phonon density of states from given force constants (3 atoms): 2 s on 4 vCPUs (Intel Xeon).", "phonopy, phonon dispersion from given force constants (3 atoms): 2 s on 4 vCPUs (Intel Xeon).", "Together these used 76 vCPU-minutes."]}}